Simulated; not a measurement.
{"formula": "BaYMgNbO6", "space_group": "P1", "property": "Bader charges", "method": {"name": "r²SCAN, with Bader's analysis of the density", "program": "our DFT code", "known_error": "In our tests on over 100 crystals, our DFT code's and VASP's mean charges of an element differed by 0.01 e in the median, and by about 0.3 e at most, in perchlorates, where our DFT code's match a calculation with all the electrons."}, "notes": ["Sites are numbered by element in the order of the structure's list, and are given only where an element's atoms differ by 0.05 e or more.", "A Bader charge is not an oxidation state: in a salt it's usually smaller, and in an alloy it also counts how the atoms share the space.", "Our own script averages the atoms' charges, and gives any maximum of the density on a bond between two like atoms of a non-metal or metalloid to those atoms.", "The remaining notes are on the crystal's structure and ground state.", "In a wide-gap oxide of Ti, V, Nb, Ta, Mo or W, the gap in r²SCAN is typically 0 to 15% below the measured edge of absorption, by our tests."], "structure": {"cell": {"a": 5.632, "b": 5.629, "c": 5.639, "alpha": 90.72, "beta": 118.94, "gamma": 119.8}, "sites": [["Ba", "1a", 0, 0, 0], ["Y", "1a", 0.003, 0.5294, 0.4745], ["Mg", "1a", 0.5039, 0.2551, 0.7528], ["Nb", "1a", 0.5042, 0.7502, 0.2547], ["O", "1a", 0.0132, 0.5259, 0.0676], ["O", "1a", 0.4436, 0.901, 0.9331], ["O", "1a", 0.4495, 0.5404, 0.5339], ["O", "1a", 0.5078, 0.4574, 0.0699], ["O", "1a", 0.6213, 0.1138, 0.4898], ["O", "1a", 0.9969, 0.9389, 0.4874]], "relaxed_in": "r²SCAN", "starting_structure": "a calculated one from the Alexandria database"}, "values": {"mean_charges_e": {"Ba": 1.55, "Y": 2.24, "Mg": 1.76, "Nb": 2.81, "O": -1.39}, "charges_of_unlike_sites_e": {"O1": -1.4, "O2": -1.37, "O3": -1.41, "O4": -1.36, "O5": -1.41, "O6": -1.41}, "mean_basin_volumes_Å3": {"Ba": 20.5, "Y": 13.3, "Mg": 4.7, "Nb": 8.9, "O": 13.4}}, "ground_state": {"method": "r²SCAN", "program": "our DFT code", "energy_above_hull_meV_per_atom": 87, "magnetic_order": "none"}, "run_times": {"this_property": ["Our DFT code, r²SCAN single point with Bader charges (10 atoms, 7×7×7 k-mesh): 13 s on 16 vCPUs (AMD EPYC)."]}}